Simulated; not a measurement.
{"formula": "LaGaF", "space_group": "R-3m", "property": "effective masses", "method": {"name": "r²SCAN without spin–orbit coupling or phonons, as the bare bands' conductivity masses, averaged over each edge's carriers at 300 K", "program": "The DFT code and BoltzTraP2 26.3.1", "known_error": "In our tests against HSE06 with spin–orbit coupling, r²SCAN's mean masses were 8% off for the electrons of 12 semiconductors and 13% off for the holes of nine, which were mostly too light."}, "notes": ["A carrier's mass is the harmonic mean over directions.", "The distance to the next band is the least at one k-point, among the states within 0.1 eV of the edge.", "Coordinates of k are in the reciprocal axes of the conventional cell."], "caution": "Some of these results are doubtful; see the notes after them.", "values": {"electron_mass_mₑ": 0.61, "electron_masses_by_direction_mₑ": {"in the ab plane": 0.62, "along c": 0.58}, "electron_density_of_states_mass_mₑ": 1.4, "effective_density_of_conduction_states_at_300_K_per_cm3": 4.3e+19, "conduction_bottom_at": "zone-boundary point k = (0, 0.5, 1)", "distance_to_the_next_conduction_band_eV": 0.99, "hole_mass_mₑ": 2.5, "hole_masses_by_direction_mₑ": {"in the ab plane": 2.0, "along c": 4.8}, "hole_density_of_states_mass_mₑ": 7.5, "effective_density_of_valence_states_at_300_K_per_cm3": 5.1e+20, "valence_top_at": "near k = (0.1, 0.08, 1.44)", "distance_to_the_next_valence_band_eV": 0.0}, "structure": {"cell": {"a": 4.206, "c": 24.133}, "sites": [["La", "6c", 0, 0, 0.0923], ["Ga", "6c", 0, 0, 0.3476], ["F", "6c", 0, 0, 0.1959]], "relaxed_in": "r²SCAN", "starting_structure": "a calculated one from the Alexandria database"}, "ground_state": {"method": "r²SCAN", "program": "dft", "energy_above_hull_meV_per_atom": 40, "magnetic_order": "none"}, "notes_on_the_results": {"notes": ["HSE06 puts the valence top at zone-boundary point k = (0, 0, 1.5), so the holes' masses may differ from these.", "The remaining notes are on the crystal's structure and ground state.", "In r²SCAN, a gap as narrow as this crystal's is often half the real one, or less."]}, "run_times": {"this_property": ["r²SCAN single point with band energies, 5 runs (6 atoms, 242 k-points): from 6 s (bands at 50 k-points) to 32 s (bands at 252 k-points) on 4 vCPUs, summing to 83 s.", "r²SCAN single point with band energies, 2 runs (6 atoms, 242 k-points, bands at 320 k-points): 7 to 11 s each on 16 vCPUs (Intel Xeon).", "BoltzTraP2, band interpolation and Boltzmann transport (6 atoms, 4 bands, 768 irreducible k-points): 28 s on 4 vCPUs (AMD EPYC).", "Together these used 12 vCPU-minutes."]}}